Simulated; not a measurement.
{"formula": "Mn2Am3Sb3O14", "space_group": "R-3m", "property": "band gap", "method": {"name": "HSE06, without phonons or spin–orbit coupling", "program": "our DFT code", "known_error": "We have no test on such magnets, and in our tests on four magnetic dioxides of actinides HSE06 missed the measured gap by 0.3 eV on average."}, "notes": ["The least direct gap is taken within one spin.", "With americium this gap may depend on the code: in our one test, of its diiodide, VASP's was 0.4 eV narrower than our DFT code's.", "HSE06 can hold up moments and open a false gap in a compound that is really a metal, as many with one d electron or a mixed valence are.", "HSE06 with spin–orbit coupling isn't set up here for magnets.", "Spin–orbit coupling, which is left out, splits a partly filled f shell, and may change this gap markedly.", "Coordinates of k are in the reciprocal axes of the conventional cell.", "The remaining notes are on the crystal's structure and ground state.", "Nearly all the compounds of Am from which the hull is built are copies of like elements' compounds, so a missing competing phase is likelier than usual.", "A partly filled 5f shell has several states in r²SCAN, and a calculation can end in one that is up to 0.1 eV per atom above the lowest, with another gap and another ranking of the magnetic orders. In our tests against measurement, r²SCAN bound trivalent americium too weakly, by about 0.8 eV for each Am atom, and tetravalent by 0.4. So it can make americium divalent where it really isn't.", "The ground state's moments on americium are the spins alone, without the orbital moments that spin–orbit coupling brings. In trivalent americium, the usual kind, the orbital moment cancels the spin, so americium may really have no moment.", "r²SCAN puts the filled 5f levels of americium too high and the empty ones too low, so the real gap may be much wider than r²SCAN's, as it was by 1.5 to 2 eV in our tests of three dioxides.", "The ground state's two gaps alone don't show whether spin–orbit coupling has inverted the bands.", "r²SCAN+U can choose the wrong magnetic order, or give one to a crystal that really has none."], "values": {"band_gap_eV": 2.2, "gap_type": "indirect", "valence_top_at": "zone-boundary point k = (0.5, 0, 0.5)", "conduction_bottom_at": "Γ", "least_direct_gap_eV": 2.23, "least_direct_gap_at": "Γ", "band_gap_with_spin_orbit_eV": null, "sizes_of_the_largest_moments_within_atomic_spheres_μB": {"Am": 5.45, "Mn": 4.27}}, "structure": {"cell": {"a": 7.484, "c": 17.581}, "sites": [["Mn", "3a", 0, 0, 0], ["Mn", "3b", 0, 0, 0.5], ["Am", "9d", 0.5, 0, 0.5], ["Sb", "9e", 0.5, 0, 0], ["O", "6c", 0, 0, 0.1158], ["O", "18h", 0.133, 0.867, 0.6854], ["O", "18h", 0.1491, 0.8509, 0.4433]], "relaxed_in": "r²SCAN+U (U = 1.7 eV on Mn)", "starting_structure": "a guess, made by putting other elements into another crystal's structure, with its cell estimated from like compounds, by learned potentials and a fit to DFT's volumes"}, "ground_state": {"method": "r²SCAN+U", "program": "our DFT code", "energy_above_hull_meV_per_atom": 0, "band_gap_eV": 0.55, "band_gap_with_spin_orbit_eV": 0.31, "magnetic_order": "ferrimagnetic"}, "notes_on_the_results": {"notes": ["Both edges belong to the majority spin."]}, "run_times": {"this_property": ["Our DFT code, HSE06 single point with band energies, 2 runs (22 atoms, 3×3×3 k-mesh, bands at 4 k-points, spin-polarised): 4.3 to 4.9 min each on 16 vCPUs (Intel Xeon).", "Our DFT code, PBEsol+U single point, 2 runs (22 atoms, 2×2×2 k-mesh, spin-polarised): 18 to 26 s each on 4 vCPUs (Intel Xeon).", "Our DFT code, PBEsol+U search for the lowest filling of the orbitals (22 atoms, 2×2×2 k-mesh, spin-polarised, light settings): 31 s on 4 vCPUs (Intel Xeon).", "Together these used 2.5 vCPU-hours."]}}